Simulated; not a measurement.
{"material": "amorphous SiO₂/largely crystalline HfO₂ with an oxide layer of 75% Sn and 25% Li", "family": "dipole layers between amorphous silica and largely crystalline hafnia", "design": {"dopant": "Sn", "codopant": "Li", "share": 25}, "added_cations_1e14_per_cm2": {"Li": 1.81, "Sn": 5.44}, "method": "Learned potentials made this structure. NEP89 quenched the two films, and PET-MAD relaxed them, and then, with every mass set to 25 u, melted the middle of the stack at 5000 K, held it at 3200 K for 4.5 ps, cooled it to 1400 K in 9 ps and then to 100 K, and relaxed it. r²SCAN at 500 eV (PAW, Γ point, dipole correction) then relaxed it for up to 12 steps, towards 0.12 eV/Å. Atoms tagged 0 stayed where the potentials put them, and those tagged 2 moved as one body. The undoped stacks' and crystalline oxides' values were calculated beforehand in the DFT code, with the same PAW files. A threshold shift is the vacuum step of a blank, which is the same stack with a layer of HfO₂, less this stack's.", "check_against_measurements": "This method missed its check: for six elements, differences between mean shifts were 0.32 V off, where 0.25 was allowed and predicting no change gives 0.44. That supports a large change's direction, and not its size. The other quantities are unchecked. No measured shift was compared for Li. No measured shift was compared for Sn.", "limits": "There is no silicon channel, gate metal or fixed charge, and the layer was put at the interface by hand. The potentials have no explicit long-range electrostatics. PET-MAD's energies favour large dipoles more than r²SCAN's do, so it probably exaggerates differences between layers. The slab's free faces can set its gap. The melt's height is fixed by an assumed volume for each oxide, which the added thickness mostly repeats.", "note": "This is one small glass. Its step scatters from glass to glass by 0.6 to 1.2 V, depending on the layer, so only the mean of many is a prediction. A state's shares are as the DFT code divides it among the atoms, and another division would give other shares.", "zero_of_the_shifts": "The blank only adds HfO₂ to HfO₂, which should shift nothing, yet its vacuum step lies 0.26 ± 0.05 V from that of the stack with no layer, for an unknown cause. So the zero of these shifts is unsure by about that much, and those from the blank were mostly more negative than the measured ones.", "threshold_shift_of_all_cells_V": {"mean": -0.307, "standard_error": 0.076, "cells": 122, "mean_from_the_stack_with_no_layer": -0.059}, "r2SCAN": {"vacuum_step_hafnia_less_silica_eV": -1.624, "slab_gap_eV": 3.574, "highest_filled_state_shares": {"Si": 0.0, "O": 0.95, "Hf": 0.02, "Sn": 0.02, "Li": 0.01}, "lowest_empty_state_shares": {"Si": 0.03, "O": 0.6, "Hf": 0.05, "Sn": 0.31, "Li": 0.01}, "threshold_shift_V": -0.398, "largest_force_left_eV_per_angstrom": 0.116, "dopants": {"Li": {"effective_coordination_number": 3.0, "oxygen_bond_angstrom": 1.977, "share_of_its_oxygens_on_Si": 0.0, "share_of_its_oxygens_on_Hf": 0.86}, "Sn": {"effective_coordination_number": 5.07, "oxygen_bond_angstrom": 2.027, "share_of_its_oxygens_on_Si": 0.23, "share_of_its_oxygens_on_Hf": 0.77}}, "Si_O_Si_bridges": 44, "oxygens_on_one_Si": 8, "O_O_bonds": 0}, "structure_from_the_learned_potentials": {"cell_angstrom": [10.5, 10.5, 29.0], "elements": "Si O Si O Si O Si Si O O O Si O Si O O O Si O O O O Si O Si O O O O Si O O O O O O Si Si Si Si Si O O O O O Si O O O O O O O O O Si O O O Si Si O O O Si O Si O O Si Si O O Hf Hf O O Hf O Hf O O O O Hf Hf O Hf O Hf O O Hf O O O O O Hf O Hf O O O O Hf O O O O Hf O O Hf O O Hf Hf O O Hf O Hf Hf O Hf O O O Hf O O O Hf O O O O O O Hf Hf O Sn Sn Sn O O O O O O Sn O Li O Li O O Sn O O O Sn", "tags": "010100001111110111111101100110010010111010000111100000100001010011010010121221122121122112221112211121211111221211112211122212121221221222121222111111111111111111111", "positions_angstrom": [[3.743, 9.258, 7.334], [5.064, 4.382, 10.539], [0.996, 9.025, 6.492], [4.247, 0.463, 13.352], [5.669, 6.847, 7.5], [3.729, 0.395, 7.547], [1.188, 6.043, 6.173], [9.689, 3.949, 5.941], [7.412, 10.346, 11.819], [1.054, 7.377, 12.575], [0.538, 5.166, 16.176], [8.724, 0.85, 9.277], [1.733, 6.926, 9.88], [1.843, 5.35, 10.239], [6.398, 7.084, 8.925], [4.118, 6.799, 17.936], [0.97, 8.182, 16.339], [10.106, 4.743, 14.926], [0.344, 4.732, 10.003], [8.757, 9.762, 9.614], [5.727, 6.963, 14.197], [1.422, 1.859, 13.102], [3.985, 4.706, 6.294], [8.264, 8.399, 14.813], [1.198, 0.653, 14.161], [5.349, 4.508, 5.368], [6.988, 3.467, 7.202], [8.945, 1.613, 10.687], [4.604, 1.479, 16.415], [10.188, 5.199, 8.607], [9.614, 4.097, 7.569], [1.499, 9.756, 13.387], [8.946, 6.193, 8.892], [3.477, 3.138, 6.533], [2.333, 5.238, 11.79], [4.702, 2.614, 8.614], [6.337, 4.184, 11.507], [8.441, 9.239, 11.116], [4.011, 3.404, 9.844], [4.295, 1.884, 7.23], [7.824, 1.477, 11.87], [2.595, 9.152, 6.185], [4.532, 5.652, 7.544], [8.241, 4.316, 5.236], [0.747, 9.041, 8.103], [2.814, 4.395, 9.365], [1.671, 5.984, 13.082], [7.868, 7.736, 10.951], [0.501, 5.026, 13.599], [8.18, 1.117, 6.198], [0.695, 7.567, 5.826], [9.844, 1.242, 8.207], [0.072, 10.287, 6.004], [0.232, 5.026, 5.355], [1.456, 9.29, 10.71], [2.716, 5.594, 5.769], [6.854, 4.629, 6.051], [5.634, 1.477, 6.418], [7.288, 1.22, 8.609], [6.707, 2.578, 11.46], [9.772, 1.103, 6.556], [9.067, 1.776, 14.78], [5.046, 8.304, 6.997], [3.22, 8.6, 8.727], [7.407, 5.2, 10.791], [7.645, 6.524, 9.861], [6.85, 6.189, 6.56], [1.729, 8.459, 9.339], [0.929, 5.877, 7.784], [10.278, 2.436, 5.758], [0.827, 8.916, 12.178], [7.044, 1.832, 7.112], [9.426, 1.243, 20.078], [3.002, 3.05, 21.751], [7.755, 9.768, 16.163], [1.753, 6.542, 23.338], [5.856, 4.797, 23.761], [4.207, 1.387, 20.108], [8.21, 2.919, 19.603], [0.606, 4.793, 23.764], [1.754, 3.044, 23.337], [6.545, 3.272, 18.441], [8.251, 3.044, 21.752], [6.152, 5.13, 16.092], [6.936, 1.245, 19.863], [9.665, 8.292, 22.233], [7.003, 3.045, 23.338], [2.293, 0.944, 15.378], [2.653, 3.026, 19.61], [0.609, 8.293, 23.758], [4.416, 8.296, 22.233], [5.53, 10.046, 21.948], [1.722, 1.207, 19.448], [2.534, 6.994, 16.262], [1.643, 8.566, 19.335], [0.608, 1.295, 23.76], [8.25, 6.548, 21.751], [4.075, 3.058, 18.126], [4.132, 8.2, 20.132], [5.511, 8.345, 18.404], [3.049, 4.798, 23.71], [2.873, 6.515, 19.632], [0.279, 6.541, 21.948], [9.846, 3.148, 15.054], [9.49, 8.277, 20.074], [9.418, 6.502, 18.065], [8.149, 10.104, 19.578], [1.615, 6.383, 18.072], [0.281, 3.045, 21.947], [3.0, 10.044, 21.75], [10.208, 0.598, 14.747], [9.666, 4.793, 22.234], [1.469, 4.662, 19.841], [4.088, 4.868, 19.956], [5.454, 1.388, 18.452], [3.652, 8.576, 15.91], [8.3, 1.298, 23.709], [1.752, 10.043, 23.335], [2.853, 10.103, 19.696], [9.501, 3.117, 18.137], [6.698, 10.231, 17.949], [9.666, 1.295, 22.234], [5.858, 1.295, 23.763], [7.002, 6.546, 23.336], [5.278, 4.846, 17.927], [3.05, 8.295, 23.708], [3.066, 2.852, 16.29], [3.05, 1.297, 23.703], [6.944, 8.426, 19.822], [8.297, 4.796, 23.706], [4.416, 4.796, 22.234], [9.109, 4.825, 20.07], [8.301, 8.295, 23.71], [8.25, 10.046, 21.752], [0.209, 4.716, 18.174], [5.529, 3.045, 21.949], [3.0, 6.545, 21.751], [5.858, 8.298, 23.76], [8.073, 1.255, 15.906], [0.277, 10.044, 21.948], [5.931, 4.465, 13.023], [4.418, 1.295, 22.232], [7.004, 10.045, 23.339], [5.529, 6.547, 21.946], [4.207, 10.35, 15.258], [7.326, 6.72, 15.388], [3.353, 2.09, 12.794], [1.63, 3.164, 17.672], [3.649, 4.857, 16.308], [9.747, 9.224, 12.059], [4.255, 10.036, 18.283], [9.274, 9.699, 17.842], [3.649, 3.414, 14.266], [0.091, 8.166, 18.104], [3.46, 2.302, 10.889], [0.113, 1.555, 18.476], [6.879, 7.872, 16.992], [6.492, 8.797, 13.629], [6.455, 6.051, 18.948], [8.705, 5.484, 14.813], [4.766, 5.206, 14.465], [6.096, 9.876, 15.106], [8.369, 1.846, 13.319], [2.822, 6.246, 14.228], [8.162, 6.68, 19.68]]}, "structure_after_r2SCAN": {"cell_angstrom": [10.5, 10.5, 29.0], "elements": "Si O Si O Si O Si Si O O O Si O Si O O O Si O O O O Si O Si O O O O Si O O O O O O Si Si Si Si Si O O O O O Si O O O O O O O O O Si O O O Si Si O O O Si O Si O O Si Si O O Hf Hf O O Hf O Hf O O O O Hf Hf O Hf O Hf O O Hf O O O O O Hf O Hf O O O O Hf O O O O Hf O O Hf O O Hf Hf O O Hf O Hf Hf O Hf O O O Hf O O O Hf O O O O O O Hf Hf O Sn Sn Sn O O O O O O Sn O Li O Li O O Sn O O O Sn", "tags": "010100001111110111111101100110010010111010000111100000100001010011010010121221122121122112221112211121211111221211112211122212121221221222121222111111111111111111111", "positions_angstrom": [[3.743, 9.258, 7.334], [5.072, 4.451, 10.463], [0.996, 9.025, 6.492], [4.167, 0.601, 13.294], [5.669, 6.847, 7.5], [3.729, 0.395, 7.547], [1.188, 6.043, 6.173], [9.689, 3.949, 5.941], [7.395, 10.403, 11.788], [1.019, 7.436, 12.529], [0.462, 5.302, 16.089], [8.723, 0.866, 9.273], [1.704, 6.952, 9.874], [1.84, 5.377, 10.21], [6.398, 7.084, 8.925], [4.008, 6.945, 17.839], [0.904, 8.32, 16.241], [10.042, 4.834, 14.845], [0.349, 4.734, 10.0], [8.761, 9.785, 9.61], [5.69, 7.023, 14.102], [1.34, 1.924, 13.017], [3.985, 4.706, 6.294], [8.178, 8.484, 14.735], [1.132, 0.737, 14.099], [5.349, 4.508, 5.368], [6.988, 3.467, 7.202], [8.938, 1.656, 10.667], [4.533, 1.624, 16.32], [10.188, 5.199, 8.607], [9.614, 4.097, 7.569], [1.466, 9.828, 13.361], [8.946, 6.193, 8.892], [3.477, 3.138, 6.533], [2.327, 5.275, 11.765], [4.702, 2.614, 8.614], [6.306, 4.228, 11.476], [8.426, 9.28, 11.11], [4.011, 3.462, 9.799], [4.295, 1.884, 7.23], [7.797, 1.537, 11.829], [2.595, 9.152, 6.185], [4.532, 5.652, 7.544], [8.241, 4.316, 5.236], [0.747, 9.041, 8.103], [2.815, 4.449, 9.318], [1.63, 6.044, 13.026], [7.868, 7.776, 10.932], [0.448, 5.09, 13.523], [8.18, 1.117, 6.198], [0.695, 7.567, 5.826], [9.844, 1.242, 8.207], [0.072, 10.287, 6.004], [0.232, 5.026, 5.355], [1.447, 9.334, 10.692], [2.716, 5.594, 5.769], [6.854, 4.629, 6.051], [5.634, 1.477, 6.418], [7.288, 1.22, 8.609], [6.675, 2.627, 11.41], [9.772, 1.103, 6.556], [9.018, 1.875, 14.726], [5.046, 8.304, 6.997], [3.22, 8.6, 8.727], [7.407, 5.246, 10.82], [7.651, 6.547, 9.862], [6.85, 6.189, 6.56], [1.726, 8.482, 9.338], [0.929, 5.877, 7.784], [10.278, 2.436, 5.758], [0.804, 8.979, 12.155], [7.044, 1.832, 7.112], [9.333, 1.388, 19.964], [2.898, 3.202, 21.643], [7.67, 9.88, 16.064], [1.649, 6.693, 23.229], [5.753, 4.948, 23.653], [4.117, 1.524, 20.005], [8.118, 3.065, 19.498], [0.503, 4.944, 23.656], [1.65, 3.196, 23.229], [6.452, 3.421, 18.359], [8.148, 3.195, 21.643], [6.087, 5.235, 16.03], [6.847, 1.383, 19.75], [9.561, 8.444, 22.125], [6.9, 3.196, 23.23], [2.209, 1.068, 15.323], [2.557, 3.171, 19.513], [0.505, 8.444, 23.649], [4.312, 8.448, 22.125], [5.427, 10.197, 21.84], [1.632, 1.351, 19.34], [2.466, 7.134, 16.172], [1.55, 8.726, 19.226], [0.505, 1.446, 23.652], [8.147, 6.699, 21.642], [3.984, 3.184, 18.038], [4.04, 8.354, 20.026], [5.422, 8.48, 18.307], [2.946, 4.949, 23.601], [2.775, 6.668, 19.532], [0.175, 6.692, 21.84], [9.811, 3.238, 15.004], [9.403, 8.412, 19.961], [9.3, 6.646, 17.938], [8.068, 10.249, 19.463], [1.496, 6.545, 17.993], [0.178, 3.196, 21.839], [2.896, 10.195, 21.641], [10.14, 0.681, 14.676], [9.562, 4.944, 22.126], [1.376, 4.81, 19.747], [3.993, 5.012, 19.846], [5.368, 1.525, 18.35], [3.592, 8.699, 15.796], [8.197, 1.449, 23.601], [1.648, 10.194, 23.226], [2.765, 10.253, 19.586], [9.409, 3.259, 18.038], [6.612, 10.353, 17.847], [9.562, 1.446, 22.125], [5.754, 1.446, 23.654], [6.898, 6.697, 23.228], [5.18, 4.974, 17.861], [2.947, 8.446, 23.6], [2.965, 2.979, 16.218], [2.946, 1.448, 23.594], [6.861, 8.574, 19.722], [8.194, 4.947, 23.598], [4.312, 4.947, 22.126], [9.018, 4.985, 19.952], [8.197, 8.447, 23.601], [8.146, 10.198, 21.644], [0.109, 4.863, 18.089], [5.426, 3.196, 21.841], [2.897, 6.696, 21.642], [5.755, 8.449, 23.652], [8.01, 1.363, 15.844], [0.173, 10.195, 21.839], [5.817, 4.474, 12.98], [4.314, 1.446, 22.124], [6.9, 10.196, 23.23], [5.426, 6.698, 21.838], [4.138, 10.488, 15.185], [7.272, 6.8, 15.328], [3.263, 2.217, 12.742], [1.535, 3.316, 17.591], [3.587, 4.98, 16.245], [9.726, 9.286, 12.056], [4.158, 10.178, 18.16], [9.194, 9.822, 17.735], [3.515, 3.545, 14.208], [0.005, 8.292, 17.992], [3.437, 2.386, 10.852], [0.02, 1.696, 18.362], [6.786, 7.99, 16.898], [6.39, 8.851, 13.576], [6.338, 6.217, 18.873], [8.629, 5.552, 14.72], [4.702, 5.298, 14.409], [6.016, 10.001, 15.005], [8.327, 1.95, 13.268], [2.769, 6.34, 14.17], [8.064, 6.833, 19.569]]}, "run_times": ["melt and quench of 2 cells with the learned potential PET-MAD, 64 runs (165 atoms): 2,043 to 7,352 s each on 4 vCPUs (AMD EPYC, Intel Xeon).", "r²SCAN relaxation, 126 runs (165 atoms): 115 to 735 s each on 16 vCPUs (AMD EPYC, Intel Xeon).", "HSE06 single point, 3 runs (165 atoms): 440 to 572 s each on 16 vCPUs (AMD EPYC)."]}